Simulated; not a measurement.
{"formula": "Mn2O3Br", "space_group": "Pnma", "property": "orbital make-up of the electronic states", "method": {"name": "r²SCAN+U (U = 1.7 eV on Mn), with Löwdin's projections of the states", "program": "our DFT code", "known_error": "In our tests on eleven compounds of Cr to Ni, VASP's U, which acts on other orbitals than our DFT code's, gave the d states 1 to 9 points more of the valence edge, in one made the lowest empty state another band's, and moved the d states' centre up by up to 0.4 eV and the anion's p down by up to 0.6 in the five where those were compared, while another choice of orbitals often changes a share by 10 to 60% of itself."}, "notes": ["Our DFT code projects the states on free atoms' orbitals, made orthogonal by Löwdin's method, and our own script averages over energy, so counts and shares are approximate.", "A shell's centre is the mean energy of the middle 80% of its filled states, over all its element's atoms, and its marks are the means around their 10% and 90% points. Its count includes its share of the bonds, so a formally empty shell has one too.", "What a shell has below the lowest energy that is counted, as in the 2s bands of N, O and F, is left out, so its count can be short.", "Energies are from the valence-band top, and states are counted down to −12 eV. A shell may have gaps between its marks, so its centre is a mean and needn't be a level. Weight in a distant band can pull a mark far out, and the centre too.", "The U lowers the filled states of the shell that it acts on and raises the empty ones, so these figures depend on its size.", "The shares of the highest filled and the lowest empty state are means over any states that are degenerate with them. Those within 0.3 eV can differ, since a flatter band nearby can outweigh that state.", "The rest of the states lies in shells that aren't named, such as most elements' outer s, or in no orbital, as between the atoms. Most metals' empty p shells aren't projected on, so their neighbours' counts and shares take in part of that weight.", "These states are calculated without spin–orbit coupling, which would split Br 4p.", "The remaining notes are on the crystal's structure and ground state.", "In our tests on oxides, the gap in r²SCAN with a U missed measured ones by 0.5 eV on average, and was about as often too wide as too narrow.", "r²SCAN+U can choose the wrong magnetic order, or give one to a crystal that really has none."], "caution": "The crystal's structure or ground state is in some doubt; see the notes after the results.", "structure": {"cell": {"a": 5.851, "b": 6.703, "c": 8.382}, "sites": [["Mn", "4a", 0, 0, 0], ["Mn", "4c", 0.1761, 0.25, 0.2492], ["O", "4c", 0.1704, 0.25, 0.0245], ["O", "8d", 0.0667, 0.5652, 0.7776], ["Br", "4c", 0.1457, 0.25, 0.5443]], "relaxed_in": "r²SCAN+U (U = 1.7 eV on Mn)", "starting_structure": "a calculated one from the Materials Project"}, "values": {"filled_shells": {"Mn 3d": {"electrons_per_atom": 4.9, "centre_eV": -4.34, "lower_mark_eV": -6.4, "upper_mark_eV": -2.0}, "O 2p": {"electrons_per_atom": 4.9, "centre_eV": -3.85, "lower_mark_eV": -6.2, "upper_mark_eV": -1.5}, "Br 4p": {"electrons_per_atom": 5.3, "centre_eV": -2.53, "lower_mark_eV": -4.9, "upper_mark_eV": -0.7}}, "shares_within_0.3_eV_of_the_valence_band_top_percent": {"Br 4p": 51, "Mn 3d": 27, "O 2p": 20, "the rest": 2}, "shares_within_0.3_eV_of_the_conduction_band_bottom_percent": {"Mn 3d": 56, "O 2p": 26, "Br 4p": 13, "the rest": 5}, "shares_of_the_highest_filled_state_percent": {"Br 4p": 51, "Mn 3d": 28, "O 2p": 20, "the rest": 2}, "shares_of_the_lowest_empty_state_percent": {"Mn 3d": 58, "O 2p": 24, "Br 4p": 13, "the rest": 6}}, "ground_state": {"method": "r²SCAN+U", "program": "our DFT code", "energy_above_hull_meV_per_atom": 155, "magnetic_order": "antiferromagnetic"}, "notes_on_the_results": {"notes": ["The remaining notes are on the crystal's structure and ground state.", "The electrons with a U may settle in several states, and this is the lowest that a search found in this cell."]}, "run_times": {"this_property": ["Our DFT code, r²SCAN+U single point with density of states (24 atoms, 100 k-points, 630-point k-mesh for the density of states, spin-polarised): 2.3 min on 16 vCPUs (AMD EPYC)."]}}